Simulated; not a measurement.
{"material": "amorphous Zr₀.₉Si₀.₁O₂ on Ga₂AsP", "family": "amorphous insulators on silicon, germanium and other cubic channels", "design": {"channel": "Ga2AsP", "host": "Zr", "guest": "Si", "share": 0.1, "nitrogen": 0}, "what": "one periodic stack of amorphous Zr₀.₉Si₀.₁O₂ and Ga₂AsP(001), with two interfaces", "formula": "Ga48Zr36As20O92P20Si4", "method": "A stack is periodic, with two abrupt interfaces on Ga₂AsP(001), and has no native oxide, interlayer, hydrogen or fixed charge. Both of the channel's faces end in Ga. The insulator has just enough extra anions to take the electrons of the faces' cut bonds. The channel is an unstrained, ordered cell of eight atoms, and not a random alloy. The insulator was melted and quenched between the faces by the learned potential PET-MAD, with every mass set to 25 u, under restraints that keep the channel whole, its back bonds free of anions, the anions apart and the film unpolarised. Then r²SCAN relaxed it for up to about eight steps at one k-point, with the channel's inner planes held, and lined up the two sides by the potentials at their atoms. The insulator's edges are medians over 6 cells of the glass alone, which PET-MAD quenched and r²SCAN relaxed. They are from PBE0 with 1/ε∞ of exact exchange, in one snapshot of PET-MAD's zero-point and 300 K vibrations. The channel's edges are HSE06's at r²SCAN's lattice, with the valence edge raised as spin–orbit coupling raises r²SCAN's. The code is our DFT code, but for the channel's lattice and spin–orbit shift and the glass's ε∞, which are VASP's.", "check_against_measurements": {"summary": "This method failed its check, against internal photoemission from one group on 12 channels and photoemission from seven groups on silicon. Between channels, a change in the insulator's conduction edge over the channel's valence edge was 0.68 eV off (root mean square), where 0.5 was allowed and predicting no change gives 0.70. A change of insulator was 0.69 eV off for electrons, against 0.64, and 0.87 for holes, against 0.92. Without silica, both were about twice as far off as predicting no change. Against internal photoemission, the conduction edges of insulators other than silica lay 0.5 eV too low on silicon, on average, and 0.5 eV too high on germanium. Barriers for holes were 0.7 eV too high on average, and Al₂O₃'s and HfO₂'s on silicon 0.9 to 2.3 eV too high. Nine of the alloy channels weren't compared, SiGe among them. The channel's gap, which the barrier for electrons subtracts, is unchecked, as are the density, the permittivity and the bonds.", "properties": {}}, "caveats": ["The potential feels no long-range field, and it sets where the ions near the interface end up, and so the interface's dipole. Melting eight pairs again in r²SCAN moved their mean barriers by up to 0.7 eV, and the standard errors leave that out.", "A stack has a gap if r²SCAN gives it over 0.3 eV at its one k-point. The others are averaged in, and the mean is unsound if they are the majority.", "By our own rule, a cell is partly crystallised if its cations' strongest Bragg peak is over half a perfect crystal's. Glassy ones have 0.15 to 0.4 of it, and some lie between.", "The hybrid's gaps of these glasses can miss those of real films by about 2 eV either way. Silica's is 9.9 eV against a measured 8.9 (Afanas'ev and Stesmans, 2000)."], "this_stack": {"electron_barrier_ev": 1.33, "hole_barrier_ev": 2.553, "r2scan_gap_at_one_k_point_ev": 1.894}, "mean_of_all_stacks": {"electron_barrier_ev": 1.263, "hole_barrier_ev": 2.621, "percent_with_a_gap": 100.0}, "partly_crystallised": false, "strongest_bragg_peak_of_the_cations": 0.333, "mean_atom_of_the_channel_faces": {"bonds_to_insulator_anions": 2.062, "bonds_to_insulator_cations": 0.0, "bonds_along_the_face": 0.0, "share_with_under_four_bonds": 0.0}, "largest_force_left_ev_angstrom": 0.104, "quench_ps": 13.8, "structure_from_learned_potential": {"lattice_angstrom": [[11.115, 0.0, 0.0], [0.0, 11.115, 0.0], [0.0, 0.0, 30.608]], "sites_fractional": [["Ga", 0.0259, 0.0374, 0.4694], ["Ga", 0.2355, 0.2437, 0.4564], ["Ga", 0.0177, 0.5037, 0.4427], ["Ga", 0.2262, 0.7223, 0.4539], ["Ga", 0.5124, 0.9671, 0.4539], ["Ga", 0.7986, 0.3071, 0.4539], ["Ga", 0.5205, 0.5231, 0.4496], ["Ga", 0.7286, 0.7507, 0.4511], ["P", 0.1317, 0.3667, 0.4041], ["As", 0.3764, 0.1167, 0.4156], ["P", 0.1207, 0.8817, 0.4183], ["As", 0.3721, 0.626, 0.4046], ["P", 0.6346, 0.3821, 0.4108], ["As", 0.8866, 0.1338, 0.4147], ["P", 0.6254, 0.8696, 0.4012], ["As", 0.8758, 0.635, 0.4086], ["Ga", 0.0044, 0.2463, 0.362], ["Ga", 0.2456, 0.0001, 0.3669], ["Ga", 0.0068, 0.7593, 0.365], ["Ga", 0.2472, 0.4988, 0.3608], ["Ga", 0.5035, 0.2461, 0.3668], ["Ga", 0.7509, 0.0068, 0.3645], ["Ga", 0.502, 0.7477, 0.3597], ["Ga", 0.749, 0.5059, 0.3627], ["P", 0.125, 0.125, 0.3178], ["As", 0.375, 0.375, 0.3178], ["P", 0.125, 0.625, 0.3178], ["As", 0.375, 0.875, 0.3178], ["P", 0.625, 0.125, 0.3178], ["As", 0.875, 0.375, 0.3178], ["P", 0.625, 0.625, 0.3178], ["As", 0.875, 0.875, 0.3178], ["Ga", 0.0044, 0.0, 0.2724], ["Ga", 0.2456, 0.25, 0.2724], ["Ga", 0.0044, 0.5, 0.2724], ["Ga", 0.2456, 0.75, 0.2724], ["Ga", 0.5044, 0.0, 0.2724], ["Ga", 0.7456, 0.25, 0.2724], ["Ga", 0.5044, 0.5, 0.2724], ["Ga", 0.7456, 0.75, 0.2724], ["P", 0.125, 0.375, 0.227], ["As", 0.375, 0.125, 0.227], ["P", 0.125, 0.875, 0.227], ["As", 0.375, 0.625, 0.227], ["P", 0.625, 0.375, 0.227], ["As", 0.875, 0.125, 0.227], ["P", 0.625, 0.875, 0.227], ["As", 0.875, 0.625, 0.227], ["Ga", 0.0044, 0.25, 0.1816], ["Ga", 0.2456, 0.0, 0.1816], ["Ga", 0.0044, 0.75, 0.1816], ["Ga", 0.2456, 0.5, 0.1816], ["Ga", 0.5044, 0.25, 0.1816], ["Ga", 0.7456, 0.0, 0.1816], ["Ga", 0.5044, 0.75, 0.1816], ["Ga", 0.7456, 0.5, 0.1816], ["P", 0.125, 0.125, 0.1362], ["As", 0.375, 0.375, 0.1362], ["P", 0.125, 0.625, 0.1362], ["As", 0.375, 0.875, 0.1362], ["P", 0.625, 0.125, 0.1362], ["As", 0.875, 0.375, 0.1362], ["P", 0.625, 0.625, 0.1362], ["As", 0.875, 0.875, 0.1362], ["Ga", 0.0011, 0.9987, 0.0891], ["Ga", 0.2421, 0.2581, 0.0903], ["Ga", 0.999, 0.5018, 0.0894], ["Ga", 0.253, 0.7463, 0.0885], ["Ga", 0.4989, 0.0035, 0.0917], ["Ga", 0.7482, 0.2478, 0.0889], ["Ga", 0.5009, 0.5022, 0.0885], ["Ga", 0.752, 0.7456, 0.089], ["P", 0.1236, 0.3853, 0.0434], ["As", 0.3751, 0.1367, 0.0456], ["P", 0.1297, 0.8761, 0.0457], ["As", 0.3869, 0.6316, 0.0385], ["P", 0.6266, 0.3757, 0.044], ["As", 0.8658, 0.1154, 0.0397], ["P", 0.6149, 0.8673, 0.05], ["As", 0.8799, 0.6209, 0.0375], ["Ga", 0.0216, 0.2346, 0.0033], ["Ga", 0.2453, 0.0107, 0.0026], ["Ga", 0.0322, 0.7444, 0.9958], ["Ga", 0.2337, 0.5325, 0.9944], ["Ga", 0.5139, 0.2474, 0.9982], ["Ga", 0.6966, 0.0006, 0.999], ["Ga", 0.5447, 0.7464, 0.9868], ["Ga", 0.7289, 0.5007, 0.993], ["O", 0.602, 0.6693, 0.5771], ["O", 0.8077, 0.5099, 0.7408], ["O", 0.6239, 0.0901, 0.4621], ["O", 0.7154, 0.2437, 0.7719], ["Zr", 0.3149, 0.3309, 0.9046], ["O", 0.7372, 0.2614, 0.5085], ["O", 0.6899, 0.7577, 0.8792], ["O", 0.9223, 0.3599, 0.798], ["O", 0.0646, 0.6172, 0.7096], ["O", 0.3865, 0.9149, 0.8772], ["O", 0.5331, 0.18, 0.8223], ["Zr", 0.0325, 0.7923, 0.6868], ["Zr", 0.1008, 0.5898, 0.8476], ["O", 0.9941, 0.4942, 0.887], ["Zr", 0.4064, 0.0548, 0.8323], ["O", 0.1279, 0.1801, 0.6198], ["Si", 0.6401, 0.1491, 0.5085], ["Zr", 0.9423, 0.4624, 0.5455], ["O", 0.6839, 0.6968, 0.7786], ["Zr", 0.5819, 0.2447, 0.8934], ["O", 0.9795, 0.2671, 0.5488], ["Zr", 0.8338, 0.9382, 0.6472], ["O", 0.5315, 0.9405, 0.8072], ["O", 0.4255, 0.1443, 0.8953], ["Zr", 0.2823, 0.7947, 0.9182], ["O", 0.4802, 0.3206, 0.9456], ["O", 0.3143, 0.2775, 0.5932], ["O", 0.9284, 0.764, 0.6348], ["O", 0.9415, 0.9978, 0.5189], ["O", 0.6938, 0.7974, 0.653], ["O", 0.071, 0.3383, 0.7194], ["O", 0.6357, 0.6167, 0.9645], ["O", 0.4512, 0.7866, 0.6328], ["O", 0.2488, 0.4515, 0.857], ["O", 0.0657, 0.9017, 0.7483], ["O", 0.1049, 0.2113, 0.7973], ["O", 0.8034, 0.8818, 0.5807], ["Zr", 0.5992, 0.6224, 0.895], ["Zr", 0.2133, 0.2525, 0.7487], ["O", 0.5967, 0.1185, 0.9691], ["O", 0.344, 0.5496, 0.6823], ["Zr", 0.7807, 0.6924, 0.5999], ["O", 0.9705, 0.2296, 0.8672], ["O", 0.7048, 0.0213, 0.7538], ["Si", 0.9709, 0.2274, 0.8146], ["O", 0.9684, 0.2618, 0.9463], ["O", 0.0159, 0.9644, 0.6618], ["O", 0.4158, 0.598, 0.7608], ["O", 0.1325, 0.5847, 0.4765], ["Zr", 0.8163, 0.7145, 0.8332], ["Zr", 0.7076, 0.6812, 0.7099], ["O", 0.5984, 0.3125, 0.6949], ["O", 0.5368, 0.4334, 0.6151], ["O", 0.4845, 0.6444, 0.8411], ["O", 0.4434, 0.5153, 0.5028], ["O", 0.478, 0.3919, 0.8676], ["Zr", 0.0624, 0.1185, 0.9136], ["Zr", 0.5092, 0.7655, 0.7871], ["Zr", 0.3945, 0.4885, 0.8185], ["Zr", 0.7041, 0.4085, 0.6494], ["Si", 0.9917, 0.8627, 0.9072], ["Zr", 0.9892, 0.4932, 0.7501], ["O", 0.6332, 0.8862, 0.9579], ["O", 0.9422, 0.814, 0.9535], ["O", 0.1224, 0.4489, 0.5606], ["Si", 0.8135, 0.9391, 0.532], ["O", 0.5609, 0.4354, 0.7787], ["O", 0.7502, 0.4124, 0.9421], ["O", 0.8249, 0.4008, 0.5893], ["O", 0.166, 0.1163, 0.7037], ["O", 0.1413, 0.1436, 0.4932], ["Zr", 0.4639, 0.4262, 0.7195], ["O", 0.9519, 0.6108, 0.8032], ["O", 0.7827, 0.5754, 0.651], ["O", 0.3435, 0.2841, 0.6921], ["O", 0.2605, 0.3438, 0.5045], ["O", 0.7352, 0.2953, 0.8582], ["Zr", 0.8197, 0.2147, 0.575], ["Zr", 0.7178, 0.1711, 0.7112], ["Zr", 0.4963, 0.2601, 0.5909], ["O", 0.937, 0.9934, 0.8946], ["O", 0.6119, 0.6496, 0.4749], ["O", 0.4575, 0.1106, 0.6243], ["Zr", 0.4912, 0.703, 0.5253], ["O", 0.8866, 0.104, 0.6183], ["Zr", 0.2448, 0.9463, 0.7359], ["O", 0.6715, 0.2452, 0.6098], ["O", 0.6394, 0.0616, 0.8827], ["O", 0.3043, 0.7099, 0.5067], ["O", 0.5191, 0.1959, 0.5307], ["Zr", 0.4569, 0.6069, 0.6305], ["O", 0.8369, 0.2861, 0.6757], ["O", 0.9765, 0.7559, 0.8701], ["O", 0.4574, 0.7322, 0.9316], ["O", 0.7688, 0.8461, 0.4965], ["O", 0.299, 0.0807, 0.7791], ["O", 0.3687, 0.9972, 0.6895], ["O", 0.3259, 0.8084, 0.7678], ["O", 0.127, 0.1133, 0.9781], ["Zr", 0.8916, 0.9547, 0.7612], ["O", 0.2049, 0.1936, 0.8884], ["Zr", 0.5263, 0.9103, 0.669], ["O", 0.3399, 0.3707, 0.7692], ["Zr", 0.0017, 0.1685, 0.6703], ["O", 0.2486, 0.4252, 0.9506], ["O", 0.8133, 0.8859, 0.8131], ["Zr", 0.6919, 0.0867, 0.8149], ["O", 0.1717, 0.6775, 0.9674], ["O", 0.8847, 0.0808, 0.7099], ["O", 0.4962, 0.8682, 0.5012], ["O", 0.9089, 0.4198, 0.4797], ["O", 0.2165, 0.7944, 0.6926], ["Zr", 0.299, 0.154, 0.6522], ["Zr", 0.2566, 0.6484, 0.7317], ["O", 0.8555, 0.8173, 0.7153], ["Zr", 0.2678, 0.5281, 0.5246], ["O", 0.1706, 0.5569, 0.7829], ["Zr", 0.7287, 0.4152, 0.7979], ["O", 0.8829, 0.6254, 0.5517], ["O", 0.7297, 0.5386, 0.8515], ["O", 0.3518, 0.9413, 0.9628], ["O", 0.552, 0.7967, 0.7206], ["O", 0.2265, 0.7008, 0.8684], ["O", 0.7216, 0.0595, 0.5407], ["O", 0.3569, 0.5963, 0.5767], ["Zr", 0.1591, 0.2607, 0.5558], ["O", 0.8895, 0.1109, 0.8018], ["Zr", 0.5073, 0.9784, 0.9245], ["O", 0.134, 0.9099, 0.9144], ["Zr", 0.8792, 0.3683, 0.9004], ["O", 0.6729, 0.0284, 0.6665], ["O", 0.5825, 0.5525, 0.6874]]}, "structure_after_r2scan": {"lattice_angstrom": [[11.115, 0.0, 0.0], [0.0, 11.115, 0.0], [0.0, 0.0, 30.608]], "sites_fractional": [["Ga", 0.0253, 0.0363, 0.4703], ["Ga", 0.2349, 0.2426, 0.4573], ["Ga", 0.0167, 0.5031, 0.4439], ["Ga", 0.2257, 0.7215, 0.4555], ["Ga", 0.5101, 0.9669, 0.4537], ["Ga", 0.7987, 0.3067, 0.4547], ["Ga", 0.5198, 0.5211, 0.4502], ["Ga", 0.7277, 0.7497, 0.4518], ["P", 0.1314, 0.3666, 0.405], ["As", 0.3751, 0.1165, 0.4159], ["P", 0.1209, 0.8808, 0.4192], ["As", 0.3714, 0.6259, 0.4056], ["P", 0.6352, 0.3813, 0.4112], ["As", 0.8869, 0.1339, 0.4154], ["P", 0.6254, 0.869, 0.4015], ["As", 0.8754, 0.6345, 0.4094], ["Ga", 0.0045, 0.2462, 0.3622], ["Ga", 0.2447, 0.9996, 0.3669], ["Ga", 0.0071, 0.7587, 0.3653], ["Ga", 0.2469, 0.4988, 0.3612], ["Ga", 0.5042, 0.2458, 0.367], ["Ga", 0.7509, 0.007, 0.3648], ["Ga", 0.5014, 0.7469, 0.3601], ["Ga", 0.7486, 0.5057, 0.3629], ["P", 0.125, 0.125, 0.3178], ["As", 0.375, 0.375, 0.3178], ["P", 0.125, 0.625, 0.3178], ["As", 0.375, 0.875, 0.3178], ["P", 0.625, 0.125, 0.3178], ["As", 0.875, 0.375, 0.3178], ["P", 0.625, 0.625, 0.3178], ["As", 0.875, 0.875, 0.3178], ["Ga", 0.0044, 0.0, 0.2724], ["Ga", 0.2456, 0.25, 0.2724], ["Ga", 0.0044, 0.5, 0.2724], ["Ga", 0.2456, 0.75, 0.2724], ["Ga", 0.5044, 0.0, 0.2724], ["Ga", 0.7456, 0.25, 0.2724], ["Ga", 0.5044, 0.5, 0.2724], ["Ga", 0.7456, 0.75, 0.2724], ["P", 0.125, 0.375, 0.227], ["As", 0.375, 0.125, 0.227], ["P", 0.125, 0.875, 0.227], ["As", 0.375, 0.625, 0.227], ["P", 0.625, 0.375, 0.227], ["As", 0.875, 0.125, 0.227], ["P", 0.625, 0.875, 0.227], ["As", 0.875, 0.625, 0.227], ["Ga", 0.0044, 0.25, 0.1816], ["Ga", 0.2456, 0.0, 0.1816], ["Ga", 0.0044, 0.75, 0.1816], ["Ga", 0.2456, 0.5, 0.1816], ["Ga", 0.5044, 0.25, 0.1816], ["Ga", 0.7456, 0.0, 0.1816], ["Ga", 0.5044, 0.75, 0.1816], ["Ga", 0.7456, 0.5, 0.1816], ["P", 0.125, 0.125, 0.1362], ["As", 0.375, 0.375, 0.1362], ["P", 0.125, 0.625, 0.1362], ["As", 0.375, 0.875, 0.1362], ["P", 0.625, 0.125, 0.1362], ["As", 0.875, 0.375, 0.1362], ["P", 0.625, 0.625, 0.1362], ["As", 0.875, 0.875, 0.1362], ["Ga", 1.0, 0.0001, 0.0893], ["Ga", 0.2409, 0.2582, 0.0912], ["Ga", 0.9987, 0.5025, 0.0896], ["Ga", 0.2529, 0.7458, 0.089], ["Ga", 0.501, 0.0011, 0.0918], ["Ga", 0.7489, 0.246, 0.0899], ["Ga", 0.4996, 0.5055, 0.0894], ["Ga", 0.7527, 0.7435, 0.0887], ["P", 0.1253, 0.3869, 0.0448], ["As", 0.3719, 0.1329, 0.0476], ["P", 0.1277, 0.8751, 0.0472], ["As", 0.3871, 0.6334, 0.0387], ["P", 0.6258, 0.3758, 0.0472], ["As", 0.8643, 0.1164, 0.0397], ["P", 0.6176, 0.8668, 0.0492], ["As", 0.8777, 0.6163, 0.0364], ["Ga", 0.0188, 0.2408, 0.0051], ["Ga", 0.2403, 0.0098, 0.004], ["Ga", 0.0309, 0.7443, 0.9973], ["Ga", 0.2319, 0.5337, 0.9956], ["Ga", 0.5074, 0.2511, 0.0037], ["Ga", 0.6958, 0.0036, 0.9984], ["Ga", 0.5442, 0.7491, 0.9859], ["Ga", 0.7212, 0.491, 0.9927], ["O", 0.5981, 0.6683, 0.5784], ["O", 0.8144, 0.5164, 0.7414], ["O", 0.6237, 0.0883, 0.462], ["O", 0.7284, 0.2598, 0.7725], ["Zr", 0.3187, 0.3339, 0.9076], ["O", 0.7368, 0.2584, 0.5091], ["O", 0.6919, 0.7453, 0.8831], ["O", 0.9287, 0.3678, 0.8023], ["O", 0.0669, 0.6198, 0.7107], ["O", 0.3848, 0.9279, 0.8819], ["O", 0.53, 0.1776, 0.8148], ["Zr", 0.0287, 0.793, 0.6888], ["Zr", 0.1057, 0.5887, 0.8501], ["O", 0.9978, 0.4982, 0.891], ["Zr", 0.4095, 0.0578, 0.8313], ["O", 0.128, 0.1758, 0.6202], ["Si", 0.639, 0.1463, 0.5085], ["Zr", 0.9426, 0.4606, 0.5468], ["O", 0.6841, 0.6891, 0.781], ["Zr", 0.5963, 0.2635, 0.905], ["O", 0.9793, 0.2647, 0.5507], ["Zr", 0.8294, 0.9372, 0.6493], ["O", 0.5156, 0.9278, 0.8092], ["O", 0.4354, 0.1648, 0.8965], ["Zr", 0.2845, 0.7977, 0.9204], ["O", 0.4732, 0.3313, 0.9529], ["O", 0.3148, 0.2732, 0.5944], ["O", 0.9224, 0.7638, 0.6378], ["O", 0.9388, 0.9967, 0.5196], ["O", 0.6904, 0.7973, 0.6538], ["O", 0.0784, 0.3471, 0.7245], ["O", 0.6353, 0.6131, 0.9656], ["O", 0.4476, 0.7828, 0.6356], ["O", 0.2594, 0.452, 0.8583], ["O", 0.0621, 0.9045, 0.7492], ["O", 0.1168, 0.2218, 0.8018], ["O", 0.8026, 0.8813, 0.582], ["Zr", 0.5943, 0.6114, 0.8967], ["Zr", 0.2171, 0.2529, 0.7497], ["O", 0.5982, 0.1312, 0.9717], ["O", 0.346, 0.5487, 0.6836], ["Zr", 0.7771, 0.6933, 0.6005], ["O", 0.9733, 0.2359, 0.8695], ["O", 0.7077, 0.0343, 0.7613], ["Si", 0.9804, 0.2347, 0.8164], ["O", 0.9638, 0.2694, 0.9482], ["O", 0.0147, 0.9639, 0.662], ["O", 0.415, 0.5948, 0.7627], ["O", 0.1322, 0.5838, 0.4777], ["Zr", 0.8204, 0.7142, 0.838], ["Zr", 0.7089, 0.6803, 0.7113], ["O", 0.6008, 0.312, 0.6968], ["O", 0.5375, 0.4302, 0.6174], ["O", 0.4844, 0.6435, 0.8428], ["O", 0.4433, 0.515, 0.5039], ["O", 0.4958, 0.4077, 0.8747], ["Zr", 0.0616, 0.1245, 0.9167], ["Zr", 0.5076, 0.7605, 0.7875], ["Zr", 0.4071, 0.4844, 0.8201], ["Zr", 0.7073, 0.4048, 0.6499], ["Si", 0.9919, 0.8671, 0.9109], ["Zr", 0.9983, 0.4977, 0.7528], ["O", 0.6229, 0.8954, 0.9569], ["O", 0.9389, 0.822, 0.9573], ["O", 0.1227, 0.4451, 0.5615], ["Si", 0.8117, 0.9366, 0.5329], ["O", 0.5642, 0.4353, 0.7807], ["O", 0.7304, 0.3926, 0.9407], ["O", 0.8243, 0.3967, 0.59], ["O", 0.1642, 0.1178, 0.7045], ["O", 0.1406, 0.1426, 0.4944], ["Zr", 0.465, 0.4252, 0.7205], ["O", 0.9544, 0.6109, 0.8074], ["O", 0.7796, 0.574, 0.6506], ["O", 0.3462, 0.2815, 0.6932], ["O", 0.2614, 0.3417, 0.5056], ["O", 0.7359, 0.2913, 0.8587], ["Zr", 0.8186, 0.2107, 0.5746], ["Zr", 0.7188, 0.1722, 0.7141], ["Zr", 0.4971, 0.2574, 0.5919], ["O", 0.9386, 0.998, 0.8974], ["O", 0.6111, 0.6481, 0.4753], ["O", 0.4588, 0.1084, 0.6258], ["Zr", 0.4906, 0.7031, 0.5248], ["O", 0.8824, 0.1002, 0.6188], ["Zr", 0.2414, 0.9445, 0.7366], ["O", 0.6721, 0.2422, 0.6107], ["O", 0.64, 0.0817, 0.8848], ["O", 0.3036, 0.7089, 0.5086], ["O", 0.519, 0.1922, 0.5317], ["Zr", 0.4576, 0.6043, 0.6305], ["O", 0.8391, 0.2834, 0.6767], ["O", 0.9764, 0.7578, 0.875], ["O", 0.4521, 0.7201, 0.9333], ["O", 0.7661, 0.8399, 0.4989], ["O", 0.2965, 0.0775, 0.7799], ["O", 0.3669, 0.9958, 0.6907], ["O", 0.3214, 0.8031, 0.7674], ["O", 0.1224, 0.1169, 0.9813], ["Zr", 0.8868, 0.958, 0.7645], ["O", 0.2082, 0.195, 0.8934], ["Zr", 0.5241, 0.9088, 0.6702], ["O", 0.3435, 0.3697, 0.7706], ["Zr", 0.0, 0.1587, 0.6694], ["O", 0.2402, 0.4253, 0.9519], ["O", 0.8218, 0.8806, 0.8161], ["Zr", 0.6991, 0.1204, 0.8205], ["O", 0.1719, 0.6802, 0.9696], ["O", 0.8806, 0.075, 0.7096], ["O", 0.4947, 0.8684, 0.5013], ["O", 0.9081, 0.4192, 0.4813], ["O", 0.2126, 0.7962, 0.6932], ["Zr", 0.2993, 0.1521, 0.6529], ["Zr", 0.2565, 0.6483, 0.7318], ["O", 0.8514, 0.8205, 0.7173], ["Zr", 0.2675, 0.5257, 0.5254], ["O", 0.1687, 0.5578, 0.784], ["Zr", 0.7359, 0.4307, 0.797], ["O", 0.8837, 0.6229, 0.5544], ["O", 0.7405, 0.5299, 0.8555], ["O", 0.3536, 0.9434, 0.966], ["O", 0.5555, 0.7979, 0.7223], ["O", 0.2255, 0.7049, 0.8707], ["O", 0.7188, 0.056, 0.5411], ["O", 0.3544, 0.5911, 0.5784], ["Zr", 0.1592, 0.2575, 0.5564], ["O", 0.9016, 0.118, 0.8027], ["Zr", 0.5003, 0.9993, 0.9265], ["O", 0.1341, 0.9112, 0.9192], ["Zr", 0.8787, 0.3732, 0.8994], ["O", 0.6704, 0.0266, 0.671], ["O", 0.5834, 0.5524, 0.6901]]}, "definitions": "The barrier for holes is the channel's valence edge less the insulator's, and that for electrons is the insulator's conduction edge less the channel's. By our own rule, the glass's valence edge passes over one filled level for every 20 anions, which in oxides usually puts it 0.2 to 0.7 eV under the highest, and with nitrogen can put it further. Its conduction edge passes over up to as many empty levels that are spread over fewer than ten atoms.", "run_times": ["r²SCAN and HSE06 on the channel's crystal in our DFT code (8 atoms): 49 s on 16 vCPUs (AMD EPYC).", "melt, quench and vibrations of the glass with PET-MAD, 6 runs (99 atoms): 1,009 to 1,249 s each on 4 vCPUs (Intel Xeon).", "r²SCAN relaxation of the glass in our DFT code, 6 runs (99 atoms): 98 to 351 s each on 16 vCPUs (AMD EPYC, Intel Xeon).", "levels of the glass in our DFT code, once with HSE06 and twice with dielectric-dependent PBE0, 6 runs (99 atoms): 183 to 368 s each on 16 vCPUs (AMD EPYC).", "melt and quench of the insulator on the channel with PET-MAD, 10 runs (220 atoms): 783 to 2,062 s each on 16 vCPUs (AMD EPYC, Intel Xeon).", "r²SCAN relaxation of the stack in our DFT code, 10 runs (220 atoms): 161 to 301 s each on 16 vCPUs (AMD EPYC)."]}